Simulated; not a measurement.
{"material": "amorphous SiO₂/largely crystalline HfO₂ with an oxide layer of Bi", "family": "dipole layers between amorphous silica and largely crystalline hafnia", "design": {"dopant": "Bi", "codopant": null, "share": 50}, "added_cations_1e14_per_cm2": {"Bi": 7.26}, "method": "Learned potentials made this structure. NEP89 quenched the two films, and PET-MAD relaxed them, and then, with every mass set to 25 u, melted the middle of the stack at 5000 K, held it at 3200 K for 4.5 ps, cooled it to 1400 K in 9 ps and then to 100 K, and relaxed it. r²SCAN at 500 eV (PAW, Γ point, dipole correction) then relaxed it for up to 12 steps, towards 0.12 eV/Å. Atoms tagged 0 stayed where the potentials put them, and those tagged 2 moved as one body. The undoped stacks' and crystalline oxides' values were calculated beforehand in the DFT code, with the same PAW files. A threshold shift is the vacuum step of a blank, which is the same stack with a layer of HfO₂, less this stack's.", "check_against_measurements": "This method missed its check: for six elements, differences between mean shifts were 0.32 V off, where 0.25 was allowed and predicting no change gives 0.44. That supports a large change's direction, and not its size. The other quantities are unchecked. No measured shift was compared for Bi.", "limits": "There is no silicon channel, gate metal or fixed charge, and the layer was put at the interface by hand. The potentials have no explicit long-range electrostatics. PET-MAD's energies favour large dipoles more than r²SCAN's do, so it probably exaggerates differences between layers. The slab's free faces can set its gap. The melt's height is fixed by an assumed volume for each oxide, which the added thickness mostly repeats.", "note": "This is one small glass. Its step scatters from glass to glass by 0.6 to 1.2 V, depending on the layer, so only the mean of many is a prediction. A state's shares are as the DFT code divides it among the atoms, and another division would give other shares.", "zero_of_the_shifts": "The blank only adds HfO₂ to HfO₂, which should shift nothing, yet its vacuum step lies 0.26 ± 0.05 V from that of the stack with no layer, for an unknown cause. So the zero of these shifts is unsure by about that much, and those from the blank were mostly more negative than the measured ones.", "threshold_shift_of_all_cells_V": {"mean": -0.673, "standard_error": 0.064, "cells": 128, "mean_from_the_stack_with_no_layer": -0.408}, "r2SCAN": {"vacuum_step_hafnia_less_silica_eV": -0.549, "slab_gap_eV": 3.207, "highest_filled_state_shares": {"O": 0.81, "Si": 0.01, "Hf": 0.02, "Bi": 0.16}, "lowest_empty_state_shares": {"O": 0.44, "Si": 0.01, "Hf": 0.03, "Bi": 0.52}, "threshold_shift_V": -0.427, "largest_force_left_eV_per_angstrom": 0.33, "dopants": {"Bi": {"effective_coordination_number": 3.75, "oxygen_bond_angstrom": 2.195, "share_of_its_oxygens_on_Si": 0.3, "share_of_its_oxygens_on_Hf": 0.45}}, "Si_O_Si_bridges": 45, "oxygens_on_one_Si": 6, "O_O_bonds": 0}, "structure_from_the_learned_potentials": {"cell_angstrom": [10.5, 10.5, 30.0], "elements": "O O O O O O Si O Si Si Si O O O O O Si Si Si O O O O O O Si Si Si O O O Si O O O O Si O O O O Si O O O O Si Si O O Si Si O O Si O O O O O Si Si Si Si O O O Si O O O Si O O Hf O O Hf O Hf O O O Hf O Hf O O O O Hf O Hf Hf Hf Hf O O O O O O Hf O O O Hf O Hf O O O O Hf O O Hf Hf O O O Hf O O Hf O Hf O O O Hf Hf O O O Hf Hf O O O O Hf O O O Bi O O O Bi Bi O Bi Bi O Bi O O Bi O O O Bi O", "tags": "10111001101101000101001001100010000101111001000010001111001111100101010121112212222122111221211121121122211112112222121221122112211122122111222111111111111111111111", "positions_angstrom": [[7.804, 2.648, 9.847], [5.072, 6.774, 6.592], [5.818, 5.886, 9.936], [7.894, 4.376, 11.778], [1.48, 8.177, 11.938], [7.881, 7.636, 6.254], [1.552, 8.604, 6.597], [5.916, 8.376, 10.947], [4.246, 5.53, 9.876], [4.148, 9.952, 6.43], [8.389, 0.128, 11.774], [5.711, 6.145, 15.507], [2.979, 3.093, 6.499], [3.569, 2.103, 12.453], [3.766, 5.393, 8.322], [9.77, 1.144, 8.686], [4.413, 2.364, 6.73], [5.858, 9.043, 12.426], [8.202, 1.289, 9.09], [4.038, 4.122, 10.681], [1.189, 4.68, 8.081], [5.832, 3.13, 6.422], [1.918, 0.161, 12.279], [2.469, 7.542, 7.462], [9.342, 5.638, 5.533], [1.992, 6.794, 11.229], [3.469, 0.548, 11.962], [9.357, 4.074, 5.98], [6.7, 7.83, 8.446], [0.802, 9.751, 7.46], [1.088, 6.655, 9.908], [0.252, 5.694, 8.942], [4.373, 0.968, 5.882], [9.897, 6.681, 7.941], [2.63, 5.498, 5.998], [8.065, 6.873, 10.664], [3.447, 0.871, 8.884], [8.435, 1.724, 12.177], [0.724, 9.838, 10.023], [5.97, 2.598, 11.741], [9.778, 5.893, 12.538], [7.42, 2.819, 6.702], [1.883, 1.278, 8.7], [4.7, 4.263, 13.32], [0.444, 3.66, 5.892], [4.423, 2.023, 8.319], [1.805, 4.212, 6.624], [0.62, 0.262, 8.7], [9.839, 9.967, 12.175], [3.784, 10.035, 8.022], [9.432, 7.019, 6.401], [6.34, 7.835, 6.868], [4.558, 10.041, 12.631], [9.752, 4.936, 9.998], [6.637, 7.283, 9.978], [2.034, 5.591, 12.287], [8.34, 2.939, 5.294], [7.462, 1.465, 7.636], [3.514, 6.78, 10.633], [3.789, 0.521, 10.399], [4.56, 3.352, 12.016], [8.869, 5.571, 11.231], [6.286, 7.608, 15.155], [3.541, 6.37, 7.047], [8.438, 3.956, 7.378], [7.981, 0.071, 10.173], [2.795, 9.296, 5.724], [7.521, 2.865, 11.414], [5.598, 9.187, 6.304], [5.623, 8.792, 16.067], [0.24, 7.899, 5.858], [0.844, 9.629, 11.605], [7.71, 3.129, 22.688], [2.299, 1.764, 15.755], [2.147, 6.643, 20.546], [6.272, 8.381, 20.86], [7.709, 10.13, 22.688], [3.871, 1.376, 23.185], [1.451, 4.964, 14.844], [1.205, 6.624, 24.28], [7.753, 1.378, 24.645], [10.237, 6.626, 22.886], [10.236, 3.126, 22.888], [7.376, 3.143, 20.564], [2.5, 4.875, 24.656], [1.206, 3.124, 24.28], [8.832, 8.429, 21.006], [3.475, 3.142, 18.988], [8.716, 10.176, 19.045], [7.753, 4.877, 24.643], [6.46, 3.124, 24.275], [1.082, 8.39, 20.747], [9.123, 4.876, 23.172], [2.167, 3.137, 20.566], [4.834, 4.905, 19.421], [7.441, 10.106, 20.587], [0.059, 1.375, 24.701], [1.07, 4.908, 20.826], [0.692, 3.173, 19.071], [5.313, 1.374, 24.706], [5.283, 1.228, 17.125], [9.952, 8.423, 17.181], [1.206, 10.124, 24.281], [0.059, 4.876, 24.702], [2.459, 6.628, 22.699], [6.294, 1.362, 20.669], [10.066, 4.981, 19.371], [8.822, 4.848, 21.013], [4.803, 1.409, 19.248], [10.236, 10.125, 22.889], [3.592, 8.351, 21.052], [1.076, 1.398, 20.829], [4.984, 10.125, 22.893], [6.46, 6.624, 24.274], [2.5, 1.378, 24.657], [5.312, 8.374, 24.706], [4.795, 8.33, 19.447], [9.123, 1.375, 23.173], [8.825, 1.415, 21.005], [2.458, 3.13, 22.697], [7.71, 6.629, 22.688], [7.414, 6.652, 20.578], [0.762, 6.618, 18.987], [2.501, 8.377, 24.654], [3.872, 8.375, 23.183], [8.766, 6.67, 19.138], [10.092, 8.401, 19.25], [5.313, 4.875, 24.706], [7.752, 8.376, 24.642], [8.663, 3.181, 18.984], [2.177, 10.15, 20.548], [10.105, 1.352, 19.366], [0.058, 8.374, 24.702], [4.984, 3.125, 22.893], [3.577, 10.091, 19.092], [6.46, 10.124, 24.275], [9.124, 8.375, 23.172], [3.526, 6.628, 19.052], [3.827, 4.053, 16.049], [6.042, 9.998, 18.969], [4.984, 6.624, 22.891], [3.871, 4.874, 23.184], [2.458, 10.131, 22.698], [6.284, 4.892, 20.861], [7.893, 7.675, 15.318], [3.834, 5.668, 14.612], [9.862, 1.665, 17.264], [3.607, 4.856, 21.023], [7.228, 9.903, 12.611], [4.338, 2.053, 15.389], [6.991, 10.192, 16.933], [5.986, 6.624, 19.035], [8.418, 3.267, 16.759], [10.033, 0.889, 15.299], [9.702, 4.992, 17.175], [9.768, 6.88, 15.899], [7.963, 1.122, 15.396], [5.973, 3.224, 18.997], [1.56, 3.596, 16.585], [3.602, 1.413, 20.985], [10.109, 3.005, 15.098], [5.817, 7.914, 13.578], [0.581, 4.268, 13.084], [0.743, 10.187, 19.036]]}, "structure_after_r2SCAN": {"cell_angstrom": [10.5, 10.5, 30.0], "elements": "O O O O O O Si O Si Si Si O O O O O Si Si Si O O O O O O Si Si Si O O O Si O O O O Si O O O O Si O O O O Si Si O O Si Si O O Si O O O O O Si Si Si Si O O O Si O O O Si O O Hf O O Hf O Hf O O O Hf O Hf O O O O Hf O Hf Hf Hf Hf O O O O O O Hf O O O Hf O Hf O O O O Hf O O Hf Hf O O O Hf O O Hf O Hf O O O Hf Hf O O O Hf Hf O O O O Hf O O O Bi O O O Bi Bi O Bi Bi O Bi O O Bi O O O Bi O", "tags": "10111001101101000101001001100010000101111001000010001111001111100101010121112212222122111221211121121122211112112222121221122112211122122111222111111111111111111111", "positions_angstrom": [[7.788, 2.639, 9.86], [5.072, 6.774, 6.592], [5.792, 5.917, 9.948], [7.934, 4.404, 11.765], [1.472, 8.206, 11.925], [7.881, 7.636, 6.254], [1.552, 8.604, 6.597], [5.899, 8.436, 10.907], [4.224, 5.555, 9.889], [4.148, 9.952, 6.43], [8.382, 0.138, 11.777], [5.316, 6.504, 15.645], [2.979, 3.093, 6.499], [3.553, 2.137, 12.413], [3.766, 5.393, 8.322], [9.77, 1.144, 8.686], [4.413, 2.364, 6.73], [5.834, 9.078, 12.399], [8.202, 1.289, 9.09], [4.024, 4.162, 10.704], [1.189, 4.68, 8.081], [5.832, 3.13, 6.422], [1.918, 0.19, 12.27], [2.469, 7.542, 7.462], [9.342, 5.638, 5.533], [1.961, 6.809, 11.226], [3.467, 0.584, 11.95], [9.357, 4.074, 5.98], [6.7, 7.83, 8.446], [0.802, 9.751, 7.46], [1.082, 6.675, 9.886], [0.252, 5.694, 8.942], [4.373, 0.968, 5.882], [9.897, 6.681, 7.941], [2.63, 5.498, 5.998], [8.047, 6.908, 10.614], [3.447, 0.871, 8.884], [8.399, 1.731, 12.197], [0.721, 9.851, 10.022], [5.963, 2.701, 11.786], [9.742, 6.078, 12.457], [7.42, 2.819, 6.702], [1.883, 1.278, 8.7], [4.576, 4.301, 13.392], [0.444, 3.66, 5.892], [4.423, 2.023, 8.319], [1.805, 4.212, 6.624], [0.62, 0.262, 8.7], [9.836, 9.993, 12.174], [3.784, 10.035, 8.022], [9.432, 7.019, 6.401], [6.34, 7.835, 6.868], [4.556, 10.086, 12.613], [9.74, 4.948, 9.977], [6.612, 7.311, 9.978], [1.981, 5.617, 12.283], [8.34, 2.939, 5.294], [7.462, 1.465, 7.636], [3.487, 6.81, 10.623], [3.789, 0.52, 10.389], [4.529, 3.412, 12.059], [8.858, 5.623, 11.19], [6.164, 7.795, 15.123], [3.541, 6.37, 7.047], [8.438, 3.956, 7.378], [7.984, 0.074, 10.174], [2.795, 9.296, 5.724], [7.514, 2.898, 11.43], [5.598, 9.187, 6.304], [5.725, 9.191, 15.815], [0.24, 7.899, 5.858], [0.84, 9.657, 11.608], [7.035, 4.074, 22.661], [1.6, 2.47, 16.023], [1.486, 7.593, 20.503], [5.617, 9.294, 20.904], [7.034, 11.075, 22.662], [3.196, 2.32, 23.158], [1.142, 5.517, 14.934], [0.53, 7.569, 24.254], [7.078, 2.322, 24.619], [9.562, 7.571, 22.86], [9.562, 4.071, 22.862], [6.744, 4.064, 20.524], [1.825, 5.82, 24.63], [0.531, 4.069, 24.254], [8.177, 9.383, 20.95], [2.786, 4.062, 18.872], [8.053, 11.163, 18.993], [7.078, 5.821, 24.617], [5.785, 4.068, 24.248], [0.408, 9.32, 20.707], [8.448, 5.82, 23.146], [1.536, 4.067, 20.558], [4.223, 5.853, 19.424], [6.78, 11.04, 20.579], [-0.616, 2.319, 24.674], [0.414, 5.88, 20.778], [0.082, 4.112, 19.094], [4.638, 2.318, 24.68], [4.687, 1.963, 17.148], [8.978, 9.365, 17.157], [0.531, 11.068, 24.254], [-0.616, 5.821, 24.676], [1.784, 7.573, 22.672], [5.645, 2.281, 20.649], [9.419, 5.901, 19.338], [8.162, 5.766, 20.982], [4.205, 2.283, 19.195], [9.561, 11.069, 22.863], [2.909, 9.287, 21.039], [0.414, 2.326, 20.807], [4.309, 11.069, 22.867], [5.785, 7.568, 24.247], [1.825, 2.323, 24.631], [4.638, 9.318, 24.679], [4.16, 9.258, 19.481], [8.448, 2.32, 23.146], [8.169, 2.358, 20.975], [1.783, 4.074, 22.671], [7.036, 7.573, 22.661], [6.771, 7.574, 20.565], [0.113, 7.588, 18.874], [1.826, 9.322, 24.628], [3.197, 9.319, 23.157], [8.125, 7.575, 19.123], [9.415, 9.339, 19.224], [4.638, 5.819, 24.679], [7.077, 9.321, 24.616], [8.035, 4.092, 18.936], [1.511, 11.082, 20.514], [9.471, 2.314, 19.337], [-0.616, 9.318, 24.676], [4.309, 4.069, 22.867], [2.927, 11.001, 19.078], [5.785, 11.068, 24.248], [8.449, 9.319, 23.146], [2.887, 7.554, 19.037], [3.46, 4.458, 15.967], [5.411, 10.874, 18.996], [4.309, 7.568, 22.865], [3.196, 5.819, 23.158], [1.783, 11.075, 22.672], [5.64, 5.824, 20.847], [7.753, 7.432, 15.152], [3.646, 5.946, 14.425], [9.484, 2.721, 17.21], [2.955, 5.762, 20.978], [7.226, 9.903, 12.616], [3.669, 2.406, 15.416], [6.681, 10.774, 16.999], [5.354, 7.566, 19.033], [7.9, 4.164, 16.583], [9.592, 1.738, 15.358], [9.249, 5.821, 17.168], [9.588, 7.667, 16.07], [7.49, 1.812, 15.668], [5.301, 4.14, 19.003], [1.363, 4.39, 16.903], [2.946, 2.375, 20.925], [9.271, 3.75, 14.815], [5.734, 7.914, 13.502], [0.376, 4.506, 13.298], [0.082, 11.115, 18.992]]}, "run_times": ["melt and quench of 2 cells with the learned potential PET-MAD, 64 runs (164 atoms): 2,056 to 6,137 s each on 4 vCPUs (AMD EPYC, Intel Xeon).", "r²SCAN relaxation, 128 runs (164 atoms): 102 to 1,683 s each on 16 vCPUs (AMD EPYC, Intel Xeon).", "HSE06 single point, 4 runs (164 atoms): 392 to 1,036 s each on 16 vCPUs (AMD EPYC, Intel Xeon)."]}